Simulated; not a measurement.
{"subject": "Diffusion of one Cu adatom on W(110) with Pb in a quarter of its top layer", "series": ["Adatoms on W(110) with Pb in a quarter of its top layer, in which the adatom changes", "Cu adatoms on W(110), with a solute in a quarter of its top layer, in which the solute changes"], "substrate": "The cell has Pb₄W₆₀ and one adatom, in 10.95 × 10.95 Å at 109°, and is 22.2 Å high. It was cut from the bcc crystal (a = 3.162 Å in r²SCAN+rVV10), with close-packed rows along x, and its lowest 32 atoms are held. The added element's arrangement is a chosen model, p(2×2), and wasn't compared with others, such as mixed, clustered or misfitted ones. The clean slab was relaxed in each semilocal method, also from one random shake, which found nothing lower by over 0.02 eV. No other reconstruction was tried, whatever the real face does.", "method": {"r²SCAN+rVV10": "Plane-wave PAW in the DFT code, with a cutoff of 450 eV (the middle of a smooth one), 3 × 3 k-points centred on Γ, Gaussian smearing of 0.15 eV extrapolated to zero, and a dipole correction. Sites and saddles were run without spin, unless a test of each found a lower magnetic state. Each site and saddle is converged to 0.03 eV/Å on DFT's own forces, and each saddle's DFT curvature along its path is negative or nearly zero, unless a doubt says otherwise. Forces had an SCF tolerance of 1e-6 eV an atom, which is looser than the default. Each energy had the default, and the program's search for lower electronic states.", "PBEsol": "Converged in the same way at its own lattice constant (-0.2%), with a cutoff of 420 eV. Its points began at r²SCAN+rVV10's, and it had no search of its own for other sites or paths.", "RPBE": "Converged in the same way at its own lattice constant (+1.1%), with a cutoff of 420 eV. Its points began at r²SCAN+rVV10's, and it had no search of its own for other sites or paths.", "search": "The learned potential PET-MAD-S v1.6.0, corrected to this case's 27 r²SCAN+rVV10 points, proposed the structures. From 14 unlike places it found 2 sites and traced 4 paths between sites, and 2 exchanges with one surface atom, of which DFT followed the lowest if it came within about 0.6 eV of the hops. Every energy here is DFT's, but which sites a saddle joins, and the stability of each point in other directions, rest on that corrected potential. An exchange that DFT didn't follow can still end far below the adatom's lowest site.", "left_out": "The energies have no zero-point or thermal part, and no spin–orbit coupling. The cell is neutral, and the surface has no defects but those named."}, "known_errors": ["No measurement on a strained, capped, alloyed or partly covered metal was compared. Against 87 measured barriers on flat faces, mostly of metals, r²SCAN+rVV10's median error is 26% (0.08 eV), more often too high than too low, which misses our mark of 20%. Between cases that share an adatom or a substrate and differ by over 0.1 eV, it has the right order in 169 of 186 pairs, with a mean error of 47% of the mean difference. The measurements have errors too, and those of different laboratories sometimes differ severalfold. On the 67 that all three have, the median errors are 25% in r²SCAN+rVV10, 26% in PBEsol and 19% in RPBE.", "Against 26 measured adsorption energies of metal atoms, nearly all on metals, r²SCAN+rVV10's median error is 26% (0.53 eV; always guessing the measured median gives 15%), and it binds too strongly in 21. That misses our mark of 10%.", "A harder search from other starts, begun on another potential, was made for 24 random cases of this sort. It changed none of 31 barriers by over 0.03 eV, and 2 more had a value in only one of the searches. Rearranged structures are only met by chance, and it met one over 0.1 eV below the usual search's lowest in 1 of those cases. In one its lowest site was 1.6 eV (20%) higher.", "In 15 random cases on flat metals, two more layers with a finer k-mesh and more vacuum changed barriers by a mean of 0.01 eV (2% of their mean size) and at most 0.03 eV, and adsorption energies by a mean of 0.04 eV (1% or less of their mean size) and at most 0.14 eV. In 1 case the larger cell gave no barrier. In one more the two cells' lowest sites were unlike structures, 2.8 eV apart.", "In 11 random cases on flat metals, a wider cell changed barriers by a mean of 0.01 eV (3% of their mean size) and at most 0.07 eV, and adsorption energies by a mean of 0.04 eV (1% of their mean size) and at most 0.11 eV. In one more the two cells' lowest sites were unlike structures, 1.1 eV apart."], "meanings": "An adsorption energy is from the clean slab and the free atom, and is negative where the atom binds. A barrier for hopping is the highest saddle on the lowest route that was found from the adatom's lowest site to a copy of it, less that site's energy. A structure counts as rearranged, and not as a site, if an atom of the slab has left its place, or if the adatom lies over 2 Å below where it would touch the slab from above (by covalent radii).", "energies_eV": {"barrier for hopping, in the easiest direction": {"r²SCAN+rVV10": 0.89, "PBEsol": 0.87, "RPBE": 0.714}, "adsorption energy": {"r²SCAN+rVV10": -3.591, "PBEsol": -3.577, "RPBE": -2.769}}, "agreement_between_methods": ["The barrier for hopping spans 0.176 eV among these 3 methods, or 21% of their mean size.", "The adsorption energy spans 0.822 eV among these 3 methods, or 25% of their mean size.", "They agree on the sign of each energy that more than one of them gives."], "rates_per_second": {"about": "At 25, 100, 250 and 400 °C, for crossing one copy of that saddle from the site that its barrier counts from, by transition-state theory with no tunnelling or recrossing. Every method takes r²SCAN+rVV10's prefactors, which treat the adatom alone, on a held slab, as a quantum harmonic oscillator. The prefactors haven't been checked against measurements, and an error of 0.1 eV in a barrier changes a rate 49-fold at 25 °C and 5.6-fold at 400 °C.", "hopping, in the easiest direction": {"prefactor": "7.9e12, 7.8e12, 7.8e12, 7.8e12 (from vibrations of 2.9, 3.3 and 5.4 THz at the site, and 1.2 and 5.8 THz across the saddle)", "r²SCAN+rVV10": "7.1e-3, 7.5e0, 2.1e4, 1.7e6", "PBEsol": "1.5e-2, 1.4e1, 3.2e4, 2.4e6", "RPBE": "6.7e0, 1.8e3, 1.0e6, 3.5e7", "fastest_over_slowest": "9.4e2, 2.4e2, 50, 21"}}, "routes_in_r²SCAN+rVV10": {"barrier for hopping, in the easiest direction": "Routes of this height span the whole plane. On the corrected potential one of them has 2 moves, of 3.2 and 2.2 Å, and advances by (-5.5, 0.0) Å."}, "sites_and_saddles_in_r²SCAN+rVV10": {"lowest site": {"place": "0.3 Å from a threefold site", "nearest_neighbours_A": "2 W at 2.56, 1 W at 2.58, 1 Pb at 2.90", "height_over_the_clean_slab's_outermost_atom_A": 0.98, "most_displaced_atom_of_the_slab": "W, by 0.15 Å", "adatom's_Bader_charge_e": -0.27, "adatom's_Hirshfeld_moment_muB": 0.0, "change_in_the_work_function_eV": -0.12, "atoms_around_the_adatom_A": "Cu 0.00 0.00 0.00; W 1.37 1.15 -1.83; W -0.63 -1.67 -1.83; W -1.48 1.05 -1.84; Pb 2.21 -1.56 -1.04; Pb 0.34 3.63 -0.84; Pb -3.31 -1.53 -0.84; W 0.41 -0.29 -3.95"}, "saddle of the hop": {"energy_over_the_lowest_site_eV": 0.89, "place": "0.3 Å from the site atop an atom", "nearest_neighbours_A": "1 W at 2.38", "height_over_the_clean_slab's_outermost_atom_A": 1.51, "most_displaced_atom_of_the_slab": "Pb, by 0.08 Å", "adatom's_Bader_charge_e": -0.12, "adatom's_Hirshfeld_moment_muB": 0.0, "change_in_the_work_function_eV": -0.21, "adatom's_rough_share_of_the_motion_along_the_path": 0.98, "atoms_around_the_adatom_A": "Cu 0.00 0.00 0.00; W 0.22 0.01 -2.37; Pb -2.52 0.04 -1.46; Pb 2.97 0.07 -1.54; W -0.64 2.62 -2.38; W 1.16 -2.54 -2.39; W -1.58 -2.52 -2.42; W 2.12 2.69 -2.42"}, "other site 1": {"energy_over_the_lowest_site_eV": 0.543, "nearest_neighbours_A": "1 W at 2.42, 1 Pb at 2.52, 2 W at 2.77", "height_over_the_clean_slab's_outermost_atom_A": 0.96, "most_displaced_atom_of_the_slab": "Pb, by 0.92 Å, with its neighbours 1 Cu at 2.52, 2 W at 2.84, 1 W at 2.92, 2 W at 3.27 Å", "adatom's_Bader_charge_e": -0.26, "adatom's_Hirshfeld_moment_muB": 0.0, "change_in_the_work_function_eV": -0.01, "atoms_around_the_adatom_A": "Cu 0.00 0.00 0.00; W -0.89 -1.25 -1.87; Pb 1.44 2.03 -0.36; W 1.92 -0.86 -1.80; W -1.45 1.53 -1.80; W 0.10 0.15 -3.97"}}, "clean_surface": {"work_function_eV": {"r²SCAN+rVV10": 4.27, "PBEsol": 4.27, "RPBE": 3.98}}, "free_atom": {"moment_muB": {"r²SCAN+rVV10": 1.0, "PBEsol": 1.0, "RPBE": 1.0}}, "run_times": ["r²SCAN+rVV10 relaxation of a bulk metal in the DFT code (1 atoms): 9 s on 8 vCPUs (AMD EPYC).", "r²SCAN+rVV10 relaxation of a clean slab (64 atoms): 468 s on 16 vCPUs (AMD EPYC).", "search for sites and paths on the learned potential PET-MAD-S v1.6.0 (65 atoms): 172 s on 8 vCPUs (Intel Xeon).", "r²SCAN+rVV10 single points that steer the search in the DFT code, 5 runs (65 atoms): 86 to 392 s each on 16 vCPUs (AMD EPYC 9755, Intel Xeon, Intel Xeon 6975P-C).", "search for sites and paths on the learned potential PET-MAD-S v1.6.0, corrected to the DFT points so far, 3 runs (65 atoms): 306 to 570 s each on 8 vCPUs (AMD EPYC).", "r²SCAN+rVV10 points that settle a minimum, and its search for lower states, in the DFT code, 2 runs (65 atoms): 973 to 1,093 s each on 16 vCPUs (Intel Xeon).", "r²SCAN+rVV10 points that settle a saddle, and its search for lower states, in the DFT code (65 atoms): 639 s on 16 vCPUs (AMD EPYC).", "r²SCAN+rVV10 single point of a clean slab, with the search for lower states, in the DFT code (64 atoms): 871 s on 16 vCPUs (AMD EPYC 9755).", "r²SCAN+rVV10 states of a free atom in the DFT code (1 atoms): 31 s on 8 vCPUs (AMD EPYC).", "r²SCAN+rVV10 single points for the adatom's vibrations in the DFT code, 2 runs (65 atoms): 305 to 465 s each on 16 vCPUs (AMD EPYC 9755, Intel Xeon).", "PBEsol relaxation of a bulk metal in the DFT code (1 atoms): 8 s on 8 vCPUs (AMD EPYC).", "PBEsol relaxation of a clean slab, 2 runs (64 atoms): 50 to 283 s each on 16 vCPUs (AMD EPYC 9755, Intel Xeon).", "PBEsol single point of a clean slab, with the search for lower states, in the DFT code (64 atoms): 307 s on 16 vCPUs (Intel Xeon 6975P-C).", "PBEsol states of a free atom in the DFT code (1 atoms): 11 s on 8 vCPUs (AMD EPYC).", "PBEsol points that settle a minimum, and its search for lower states, in the DFT code (65 atoms): 691 s on 16 vCPUs (Intel Xeon).", "PBEsol points that settle a saddle, and its search for lower states, in the DFT code (65 atoms): 239 s on 16 vCPUs (AMD EPYC 9R45).", "RPBE relaxation of a bulk metal in the DFT code (1 atoms): 7 s on 8 vCPUs (AMD EPYC).", "RPBE relaxation of a clean slab, 2 runs (64 atoms): 42 to 316 s each on 16 vCPUs (AMD EPYC, Intel Xeon).", "RPBE single point of a clean slab, with the search for lower states, in the DFT code (64 atoms): 312 s on 16 vCPUs (Intel Xeon).", "RPBE states of a free atom in the DFT code (1 atoms): 11 s on 8 vCPUs (AMD EPYC).", "RPBE points that settle a minimum, and its search for lower states, in the DFT code (65 atoms): 391 s on 16 vCPUs (Intel Xeon 6975P-C).", "RPBE points that settle a saddle, and its search for lower states, in the DFT code (65 atoms): 925 s on 16 vCPUs (Intel Xeon)."]}